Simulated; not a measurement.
{"formula": "LaSiP3", "space_group": "P2_1/c", "property": "band gap under pressure", "method": {"name": "r²SCAN, from cells of slightly less and more volume with the shape and atoms relaxed, at 0 K", "program": "dft", "known_error": "In our tests of r²SCAN on nine mostly stiff crystals without moments, the gap's dE/d ln V was on average 1.0 eV from the measured one and its dE/dP 7 meV per GPa, though a soft crystal's error per GPa can be many times that."}, "caution": "Some of these results are doubtful; see the notes after them.", "values": {"gap_slope_with_pressure_meV_per_GPa": -36.5, "gap_slope_with_log_volume_eV": 2.28, "least_direct_gap_slope_with_log_volume_eV": 0.58, "hydrostatic_bulk_modulus_GPa": 62.5}, "structure": {"cell": {"a": 4.359, "b": 12.88, "c": 7.904, "beta": 93.62}, "sites": [["La", "4e", 0.1724, 0.1876, 0.0402], ["Si", "4e", 0.4724, 0.5542, 0.82], ["P", "4e", 0.1601, 0.058, 0.4555], ["P", "4e", 0.3213, 0.7099, 0.7429], ["P", "4e", 0.3321, 0.526, 0.3986]], "relaxed_in": "r²SCAN", "starting_structure": "a calculated one from the Open Quantum Materials Database"}, "ground_state": {"method": "r²SCAN", "program": "dft", "energy_above_hull_meV_per_atom": 5, "band_gap_eV": 0.96, "magnetic_order": "none"}, "notes_on_the_results": {"notes": ["With 2% less and more volume (steps of 0.02 in ln V), and the shape and atoms relaxed, the pressure changes by +1.30 and −1.20 GPa, which is a bulk modulus of 62.5 GPa. Each 1% of volume changes a by 0.26%, b by 0.37% and c by 0.37%, and the angles too.", "The r²SCAN gap changes by −48 meV when squeezed and by +44 meV when stretched, so dE/d ln V is 2.28 eV and dE/dP is −36.5 meV per GPa.", "The least direct gap changes by −11 meV when squeezed and by +12 meV when stretched, so its dE/d ln V is 0.58 eV and its dE/dP is −9.3 meV per GPa.", "A slope of under 1 eV in the volume is within the method's error, so even its sign is unsure.", "The remaining notes are on the crystal's structure and ground state.", "The crystal lies 5 meV per atom above another structure of this formula, one from the Materials Project in space group Pna2_1.", "At its size, the gap in r²SCAN is typically 20 to 40% too narrow, by our tests, and can be under half the real one."]}, "run_times": {"this_property": ["r²SCAN relaxation in a fixed cell, 9 runs (20 atoms, 108 k-points): from 18 s (3 steps) to 38 s (6 steps) on 16 vCPUs (AMD EPYC), summing to 3.4 min.", "r²SCAN single point with band energies, 3 runs (20 atoms): from 8 s (24 k-points, bands at 34 k-points) to 13 s (56 k-points, bands at 36 k-points) on 16 vCPUs (AMD EPYC), summing to 31 s.", "Together these used 63 vCPU-minutes."]}}